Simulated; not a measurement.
{"fragment": "SiHF", "formula": "SiHF", "face": "Ir(211)", "about": "Part of a network of reactions for the thermal atomic layer deposition of Ir on itself. The slab was cut from the crystal at rev-vdW-DF2's lattice (a = 3.859 Å), and is 8.5 Å thick, with its lowest 50% of atoms held. It has (111) terraces three atoms wide, between (100) steps. In rev-vdW-DF2's tests of this slab with Cl, CO and an adatom, a finer k-mesh than the energies' moved an energy of adsorption by up to 0.008 eV (0.4%), a wider cell (where the site was the same) by 0.009 eV (0.5%), and more held layers by 0.02 eV (1.2%), where the percentages are of those energies' mean size.", "method": "Plane-wave PAW DFT. rev-vdW-DF2 made the structures and vibrations, from starts that learned potentials proposed, and r²SCAN+rVV10, optB88-vdW and RPBE are single points on those structures. optB88-vdW is close kin to rev-vdW-DF2, so their agreement shows little, and RPBE has no dispersion, so it binds large fragments too weakly. A star marks what is adsorbed. Each fragment is alone in its cell on a clean face, where a film that grows is crowded and rough. Energies are electronic, with no zero-point energy unless they say so. The slab is Ir72, with its lowest 36 atoms held, in a cell of 1.09 nm² by 25 Å, with a dipole correction. Its k-mesh is 2×2 shifted for structures and 3×3 shifted for energies, which are extrapolated from a Gaussian smearing of 0.2 eV. Each energy had a search for lower electronic states. rev-vdW-DF2's also tested for a magnet, and the other methods have spin only where it found one. Free molecules and solids were relaxed in rev-vdW-DF2 too, in cells and meshes of their own, and each method has one cutoff for them and the slab. Atoms count as bonded within 1.22 times the sum of their covalent radii plus 0.1 Å, and hollows of different stacking aren't told apart. Wavenumbers are with the slab held still, so by the reduced mass the stretch of a bond to one of its atoms is too low, by up to about half where that atom is much the lighter.", "search": "The learned potential PET-MAD relaxed 40 starts, which were made by docking it at random sites. It then tried 16 changes to the lowest. Another learned potential relaxed 96 more starts. DFT relaxed 5 of the proposed structures.", "known_errors": ["Against 9 binding energies of H, O and small molecules on Ru, Rh and Ir, derived from measurements, the mean absolute error was 0.33 eV (29% of the mean size) in rev-vdW-DF2, 0.49 (43%) in r²SCAN+rVV10, 0.33 (29%) in optB88-vdW and 0.29 (25%) in RPBE. In rev-vdW-DF2, all of them were too strong. RPBE's error is mostly that of NH₃ and two alkanes, which it binds too weakly or not at all. In rev-vdW-DF2, 7 differences between them of over 0.2 eV (0.61 on average) were 25% off, and 100% had the right sign. So rev-vdW-DF2 missed our pass mark (0.2 eV and 25%, with differences under 50% off and 85% right in sign). Trends between faces are barely tested. No measured case had a halogen, a precursor or a large ligand, or was on Mo or a compound.", "A random 75 early fragments were searched again, about three times as hard and from another seed. In rev-vdW-DF2 that found a state over 0.1 eV lower (3% of a mean formation energy) in 6 of them, by at most 0.8 eV. The larger ones among them had had about 50 to 65 starts on PET-MAD, where later ones have 112."], "first_starts_that_became_something_else_on_PET-MAD": {"SiF* + H*": 27}, "formation_energy_eV": {"reaction": "HF(g) + SiH4(g) → SiHF* + 2 H2(g)", "rev-vdW-DF2": -3.18, "r²SCAN+rVV10": -3.46, "optB88-vdW": -3.16, "RPBE": -2.61, "range": "0.85 eV, 27% of their mean size (0.30 eV without RPBE)", "signs": "agree"}, "in_rev-vdW-DF2": {"bonded": "Si to 2 Ir", "bonds_to_the_slab_Å": {"Si2–Ir(s)": [2.38, 2.38]}, "own_bonds_Å": {"F1–Si2": 1.61, "Si2–H3": 1.49}, "bader_charge_e": 0.66, "bader_charges_e": {"F1": -0.85, "Si2": 2.13, "H3": -0.62}, "work_function_eV": {"clean": 5.53, "with_it": 5.82}, "d_band_centre_of_the_bonded_atoms_when_clean_eV": -1.9, "largest_move_of_a_slab_atom_Å": 0.03, "wavenumbers_cm-1": "51 95 167 213 353 514 790 828 2108", "poses_and_their_eV_above_it_on_the_structures_mesh": [["Si to 2 Ir", 0.0], ["Si to 2 Ir", 0.02], ["Si to 2 Ir", 0.06], ["Si to 2 Ir", 0.3]], "structure_Å": "F1 0.00 0.00 3.11; Si2 0.38 0.47 1.61; H3 1.32 1.62 1.82; Ir(s) -1.39 0.46 0.03; Ir(s) 0.72 -1.27 0.03"}, "doubts": ["Some of these results are doubtful; see the notes after them."], "notes_on_the_results": {"doubts": ["In DFT 1 of its 5 starts didn't stay whole, and the lowest of those became SiF* + H*, so this minimum may be a high and short-lived one, whose energy is no guide to how strongly the face binds it."]}, "run_times": ["a search for a fragment's poses with the learned potential PET-MAD (75 atoms): 172 s on 16 vCPUs (AMD EPYC).", "relaxations with a learned potential, and not DFT (75 atoms): 11 s on one shared H100.", "rev-vdW-DF2 relaxation of a slab, 6 runs (72 to 75 atoms): 37 to 231 s each on 16 vCPUs (AMD EPYC, Intel Xeon).", "rev-vdW-DF2 single point on a slab, with a search for lower electronic states, 3 runs (72 to 75 atoms): 23 to 314 s each on 16 vCPUs (AMD EPYC).", "r²SCAN+rVV10 single point on a slab, with a search for lower electronic states, 2 runs (72 to 75 atoms): 120 to 198 s each on 16 vCPUs (AMD EPYC).", "optB88-vdW single point on a slab, with a search for lower electronic states, 2 runs (72 to 75 atoms): 48 to 61 s each on 16 vCPUs (AMD EPYC, Intel Xeon).", "RPBE single point on a slab, with a search for lower electronic states, 2 runs (72 to 75 atoms): 37 to 60 s each on 16 vCPUs (AMD EPYC, Intel Xeon).", "rev-vdW-DF2 force constants of an adsorbate by finite differences in the DFT code (75 atoms): 279 s on 16 vCPUs (AMD EPYC)."]}